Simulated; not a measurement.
{"formula": "Zr3O3N2", "space_group": "Cm", "property": "point defect", "of": {"defect": "S on N's site", "site": ["N", "2a", 0.0934, 0, 0.1785]}, "method": {"name": "HSE06 supercell at one k-point, with the atoms held where r²SCAN left them after a search in PBEsol, and corrected for its size", "program": "VASP 6.6.1, with our DFT code for the band gap and the permittivities, and pydefect 0.10.1 for the correction"}, "notes": ["Only the nearest neighbours are listed, so longer bonds may be left out.", "The remaining notes are on the crystal's structure and ground state.", "The gap in r²SCAN is typically 20 to 30% too narrow, by our tests."], "caution": "Some of these results are doubtful; see the notes after them.", "structure": {"cell": {"a": 10.599, "b": 4.053, "c": 10.655, "beta": 90.39}, "sites": [["Zr", "2a", 0, 0, 0], ["Zr", "2a", 0.0025, 0, 0.3707], ["Zr", "2a", 0.0473, 0, 0.6823], ["Zr", "2a", 0.665, 0, 0.1903], ["Zr", "2a", 0.7147, 0, 0.4939], ["Zr", "2a", 0.7173, 0, 0.8711], ["O", "2a", 0.5504, 0, 0.0058], ["O", "2a", 0.6104, 0, 0.6866], ["O", "2a", 0.8093, 0, 0.046], ["O", "2a", 0.8124, 0, 0.3187], ["O", "2a", 0.8975, 0, 0.8155], ["O", "2a", 0.9018, 0, 0.5503], ["N", "2a", 0.0934, 0, 0.1785], ["N", "2a", 0.1531, 0, 0.8607], ["N", "2a", 0.1578, 0, 0.516], ["N", "2a", 0.5596, 0, 0.3595]], "relaxed_in": "r²SCAN", "starting_structure": "a calculated one from the Materials Project"}, "values": {"host_band_gap_eV": 3.88, "stable_charges": [1, 0], "further_charges_may_be_stable": true, "transition_levels": [{"charges": "+1/0", "above_valence_band_eV": 3.84, "below_conduction_band_eV": 0.04, "kind": "shallow donor"}]}, "ground_state": {"method": "r²SCAN", "program": "our DFT code", "energy_above_hull_meV_per_atom": 3, "magnetic_order": "none"}, "notes_on_the_results": {"notes": ["Charges from +1 to −1 were calculated, in a supercell of 80 atoms whose images lie 10.6 Å apart. There, at one mean-value k-point, away from Γ, VASP relaxed twelve defect structures with PBEsol, and then, with r²SCAN, the best at each charge that the defect held. A relaxation stops, often at its first step in the second functional, once it is predicted to gain under 4 meV more in the first or 8 meV in the second, and that gain is counted. One that runs out of steps may have up to 50 meV left. The size correction (after Kumagai and Oba) uses a static permittivity of 13 to 25 by axis. Of three sites it is on the one that is lowest at a charge of +1, by 0.08 and 0.45 eV in PBEsol. Its other charges were started only there, and on another site its levels may differ. Of the four sites that N has, only three were calculated.", "VASP then ran HSE06 on two of the defect's structures and on the perfect cell, with the atoms held. Those are the states that were stable in r²SCAN or might become so, and the hybrid hasn't tested any other charge. The valence-band top is the perfect cell's highest level, moved by r²SCAN's step from its k-point to the true top, and the gap of 3.9 eV is HSE06's by our DFT code.", "As the Fermi level rises through the gap, the defect's charge goes from +1 to 0. (+1/0) is shallow: no deeper state of its electron was found, and a hydrogen-like model with a calculated band mass of 0.9 free-electron masses binds it by roughly 0.035 eV. No negative state was found to be stable in the gap (but no starting structure put a second electron into the first one's distortion).", "Counting from the valence-band top, the study from r²SCAN's energies, in the same gap, has (+1/0) at 3.64 eV. That study's energy at a charge of 0 isn't plain r²SCAN's, whose self-interaction tends to spread a carrier. The trapped electron's energy is taken from its orbital, as calculated in the same structure without that carrier. Not all of that study's levels are settled.", "At a charge of +1, it has 4 Zr at 2.43 to 2.61 Å, 2 O at 2.89 Å and 2 N at 2.96 Å, where N had 4 Zr at 2.14 to 2.27 Å, 2 O at 2.77 Å and 2 N at 2.82 Å, and lies 0.5 Å off the site.", "At a charge of −1 the extra electrons spread widely from each of the search's usual starting structures that settled in PBEsol, whose conduction band lies too low. So four distorted starting structures were relaxed again at a k-point where that band lies 0.09 eV higher. None gave a settled structure with those electrons localised in the gap. A DX centre isn't ruled out.", "A shallow level's depth isn't the hybrid's own, since the model takes its mass and permittivity from the study in r²SCAN. HSE06 often makes so wide a gap too narrow, by a few tenths of an eV or, in the widest, by over 2 eV, so levels may lie further from one edge or both than is given, and one just inside the true gap may be missed."], "on_the_method": {"known_error": "Twenty donors' levels were 0.13 eV from measured ones on average, but the eight deeper than 0.1 eV were 0.3 off and the worst 1.2."}}, "run_times": {"this_property": ["Our DFT code, r²SCAN single point (16 atoms, 48 k-points): 8 s on 4 vCPUs (AMD EPYC).", "Our DFT code, HSE06 single point with band energies (16 atoms, 24 k-points, bands at 4 k-points): 72 s on 16 vCPUs (AMD EPYC).", "Our DFT code, r²SCAN single point with band energies (16 atoms, 98 k-points, bands at 4 k-points): 15 s on 4 vCPUs (AMD EPYC).", "Our DFT code, r²SCAN DFPT Γ-point phonons, permittivity and Born charges with their ground state (16 atoms, 48 k-points, further k-points of its own for the field's response): 48 s on 16 vCPUs (AMD EPYC).", "pydefect, finite-size charge corrections, 18 runs: 2 to 4 s each on 4 vCPUs, summing to 51 s.", "Its runs, timed or not, include those on the perfect crystal, and the semilocal search for the defect's structures."]}}